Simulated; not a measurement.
{"formula": "Mg2OSe", "space_group": "Pmmn", "property": "effective masses", "method": {"name": "r²SCAN without spin–orbit coupling or phonons, as the bare bands' conductivity masses, averaged over each edge's carriers at 300 K", "program": "The DFT code and BoltzTraP2 26.3.1", "known_error": "In our tests against HSE06 with spin–orbit coupling, r²SCAN's mean masses were 8% off for the electrons of 12 semiconductors and 13% off for the holes of nine, which were mostly too light."}, "notes": ["A carrier's mass is the harmonic mean over directions.", "The distance to the next band is the least at one k-point, among the states within 0.1 eV of the edge.", "Coordinates of k are in the reciprocal axes of the conventional cell.", "The remaining notes are on the crystal's structure and ground state.", "The gap in r²SCAN is typically 20 to 30% too narrow, by our tests."], "values": {"electron_mass_mₑ": 0.27, "electron_masses_by_direction_mₑ": {"along b": 0.21, "along a": 0.26, "along c": 0.4}, "electron_density_of_states_mass_mₑ": 0.27, "effective_density_of_conduction_states_at_300_K_per_cm3": 3.4e+18, "conduction_bottom_at": "Γ", "distance_to_the_next_conduction_band_eV": 0.06, "hole_mass_mₑ": 0.65, "hole_masses_by_direction_mₑ": {"along a": 0.23, "along b": 9.6, "along c": 11}, "hole_density_of_states_mass_mₑ": 2.7, "effective_density_of_valence_states_at_300_K_per_cm3": 1.1e+20, "valence_top_at": "zone-boundary point k = (0, 0, 0.5)", "distance_to_the_next_valence_band_eV": 0.3}, "structure": {"origin_choice": 2, "cell": {"a": 3.683, "b": 4.047, "c": 8.091}, "sites": [["Mg", "2a", 0.25, 0.25, 0.1697], ["Mg", "2b", 0.25, 0.75, 0.4538], ["O", "2a", 0.25, 0.25, 0.4237], ["Se", "2a", 0.25, 0.25, 0.8339]], "relaxed_in": "r²SCAN", "starting_structure": "a calculated one from the Alexandria database"}, "ground_state": {"method": "r²SCAN", "program": "dft", "energy_above_hull_meV_per_atom": 71, "magnetic_order": "none"}, "run_times": {"this_property": ["r²SCAN single point with band energies, 3 runs (8 atoms, 72 k-points): from 9 s (bands at 90 k-points) to 17 s (bands at 224 k-points) on 4 vCPUs (AMD EPYC), summing to 42 s.", "r²SCAN single point with band energies, 3 runs (8 atoms, 72 k-points): from 7 s (bands at 249 k-points) to 9 s (bands at 320 k-points) on 16 vCPUs (AMD EPYC), summing to 24 s.", "BoltzTraP2, band interpolation and Boltzmann transport (8 atoms, 4 bands, 718 irreducible k-points): 35 s on 4 vCPUs (AMD EPYC).", "Together these used 12 vCPU-minutes."]}}